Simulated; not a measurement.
{"formula": "SrCo4O8", "space_group": "C2/m", "property": "a calculation that gave no result", "of": {"calculation": "spin-polarised G₀W₀", "settings": {"start": "r²SCAN+U"}}, "method": {"name": "spin-polarised G₀W₀, for the crystal as relaxed in r²SCAN+U (U = 2.3 eV on Co)", "program": "VASP 6.6.1"}, "notes": ["The remaining notes are on the crystal's structure and ground state.", "In our tests on oxides, the gap in r²SCAN with a U missed measured ones by 0.5 eV on average, and was about as often too wide as too narrow.", "r²SCAN+U can choose the wrong magnetic order, or give one to a crystal that really has none.", "With a U, an order of the d orbitals can distort a crystal far more than it really does."], "structure": {"cell": {"a": 9.692, "b": 5.626, "c": 6.654, "beta": 117.9}, "sites": [["Sr", "2a", 0, 0, 0], ["Co", "2c", 0, 0, 0.5], ["Co", "2d", 0, 0.5, 0.5], ["Co", "4f", 0.25, 0.25, 0.5], ["O", "4i", 0.2214, 0, 0.662], ["O", "4i", 0.2776, 0, 0.3325], ["O", "8j", 0.0327, 0.25, 0.3344]], "relaxed_in": "r²SCAN+U (U = 2.3 eV on Co)", "starting_structure": "a calculated one, made by putting other elements into a structure from the Materials Project or the Crystallography Open Database and relaxing it with the learned potential PET-OMat"}, "ground_state": {"method": "r²SCAN+U", "program": "our DFT code", "energy_above_hull_meV_per_atom": 29, "magnetic_order": "antiferromagnetic"}, "notes_on_the_results": {"notes": ["In VASP the d electrons didn't stay in the orbitals that they fill in the ground state.", "The remaining notes are on the crystal's structure and ground state.", "The crystal's relaxation began in space group R-3m with 13 atoms in the primitive cell, and didn't keep that symmetry."]}, "run_times": {"this_calculation": ["VASP, G₀W₀@r²SCAN+U quasiparticle energies with their ground state (13 atoms, 3 k-points, 432 bands, 100 eV screening cutoff, spin-polarised): 3.6 min on 16 vCPUs (AMD EPYC)."]}}